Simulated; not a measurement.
{"formula": "ZnIn4", "space_group": "I4/m", "property": "Bader charges", "method": {"name": "r²SCAN, with Bader's analysis of the density", "program": "our DFT code", "known_error": "In our tests on over 100 crystals, our DFT code's and VASP's mean charges of an element differed by 0.01 e in the median, and by about 0.3 e at most, in perchlorates, where our DFT code's match a calculation with all the electrons."}, "notes": ["A Bader charge is not an oxidation state: in a salt it's usually smaller, and in an alloy it also counts how the atoms share the space.", "Our own script averages the atoms' charges, and gives any maximum of the density on a bond between two like atoms of a non-metal or metalloid to those atoms.", "Electrons between the atoms, as in an electride, count as an atom's unless the density has a maximum there."], "values": {"mean_charges_e": {"Zn": -0.08, "In": 0.02}, "mean_basin_volumes_Å3": {"Zn": 20.1, "In": 24.9}}, "structure": {"cell": {"a": 7.384, "c": 4.396}, "sites": [["Zn", "2a", 0, 0, 0], ["In", "8h", 0.21, 0.4038, 0]], "relaxed_in": "r²SCAN", "starting_structure": "a calculated one from the Alexandria database"}, "ground_state": {"method": "r²SCAN", "program": "our DFT code", "energy_above_hull_meV_per_atom": 83, "magnetic_order": "none"}, "notes_on_the_results": {"notes": ["The remaining notes are on the crystal's structure and ground state.", "Another structure of this formula, one from Alexandria in space group Fmmm, lies 21 meV per atom below the crystal."]}, "run_times": {"this_property": ["Our DFT code, r²SCAN single point with Bader charges (5 atoms, 768 k-points): 23 s on 4 vCPUs (Intel Xeon)."]}}